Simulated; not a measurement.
{"series": "Ions by the loss of X from TaFX, in the gas", "what_changes": "the ligand X", "about": "These values are gathered from the members' own records, and the series may have further members that aren't given here. A pair of members is compared in the methods that have both. The methods disagree on it if two put it in opposite orders, each by more than any stated margin, and it's otherwise too close to tell if one is within that margin. Signs are counted likewise. A percentage is null where the mean size is within the margin. Agreement between methods doesn't show that they're right.", "quantities": [{"quantity": "the threshold at 0 K of dissociative attachment, with the electron on what is lost, in eV", "methods_and_checks": ["A threshold is the least energy that an electron has to bring for the parts at rest, with no barrier or resonance calculated, and a negative one means that the step gives out energy. Single points in PySCF, in a triple-zeta basis with diffuse functions (quadruple zeta for CCSD(T)), on ωB97X-D3(BJ) structures, with a shared spin–orbit shift and, unless the value is vertical, zero-point energy. A member may never have been made. Each ion has the lowest form that any start reached. Other isomers weren't searched for, and may lie lower. Thresholds of attachment aren't checked against measurements."], "members": [{"member": "e⁻ + TaHF → TaF + H⁻ (X = H)", "note": "The doublet of TaHF lies too close to its quartet to be sure of its spin. In the reference determinant of CCSD(T), TaF is a mixture of spins (⟨S²⟩ is 2.16, against 2.00 for a pure triplet), which makes CCSD(T) and B2GP-PLYP-D3(BJ) less sure.", "ωB97M-V": 1.92, "PBE0-D3(BJ)": 2.33, "r²SCAN-D4": 2.43, "B2GP-PLYP-D3(BJ)": 2.23, "CCSD(T)": 1.93}, {"member": "e⁻ + TaF2 → TaF + F⁻ (X = F)", "note": "The methods disagree on the spin of TaF2: the doublet is lower in ωB97M-V, by up to 0.05 eV. The relaxed TaF2 is taken as the quartet in every method. In the reference determinant of CCSD(T), TaF is a mixture of spins (⟨S²⟩ is 2.16, against 2.00 for a pure triplet), which makes CCSD(T) and B2GP-PLYP-D3(BJ) less sure.", "ωB97M-V": 3.04, "PBE0-D3(BJ)": 3.43, "r²SCAN-D4": 3.68, "B2GP-PLYP-D3(BJ)": 3.25, "CCSD(T)": 3.11}, {"member": "e⁻ + TaFCl → TaF + Cl⁻ (X = Cl)", "note": "The doublet of TaFCl lies too close to its quartet to be sure of its spin. In the reference determinant of CCSD(T), TaF is a mixture of spins (⟨S²⟩ is 2.16, against 2.00 for a pure triplet), which makes CCSD(T) and B2GP-PLYP-D3(BJ) less sure.", "ωB97M-V": 1.23, "PBE0-D3(BJ)": 1.65, "r²SCAN-D4": 1.83, "B2GP-PLYP-D3(BJ)": 1.54, "CCSD(T)": 1.33}, {"member": "e⁻ + TaF(NH2) → TaF + NH2⁻ (X = NH2, amido)", "note": "The methods disagree on the spin of TaF(NH2): the quartet is lower in PBE0-D3(BJ), by up to 0.08 eV. The relaxed TaF(NH2) is taken as the doublet in every method. In the reference determinant of B2GP-PLYP-D3(BJ), TaF(NH2) is a mixture of spins (⟨S²⟩ is 1.31, against 0.75 for a pure doublet), which makes B2GP-PLYP-D3(BJ) less sure. Its own record has more doubts.", "ωB97M-V": 3.82, "PBE0-D3(BJ)": 4.0, "r²SCAN-D4": 4.21, "B2GP-PLYP-D3(BJ)": 3.92, "CCSD(T)": 3.7}, {"member": "e⁻ + TaF(OH) → TaF + OH⁻ (X = OH, hydroxo)", "note": "The methods disagree on the spin of TaF(OH): the doublet is lower in ωB97M-V, by up to 0.16 eV. The relaxed TaF(OH) is taken as the quartet in every method. In the reference determinant of CCSD(T), TaF is a mixture of spins (⟨S²⟩ is 2.16, against 2.00 for a pure triplet), which makes CCSD(T) and B2GP-PLYP-D3(BJ) less sure.", "ωB97M-V": 3.59, "PBE0-D3(BJ)": 4.02, "r²SCAN-D4": 4.2, "B2GP-PLYP-D3(BJ)": 3.83, "CCSD(T)": 3.61}], "agreement": {"margin": 0.05, "all methods": {"on_each_member's_sign": {"agree": 5, "disagree": 0}, "on_each_pair's_order": {"agree": 9, "disagree": 0, "too_close_to_tell": 1}}, "PBE0-D3(BJ) against ωB97M-V": {"on_each_member's_sign": {"agree": 5, "disagree": 0}, "on_each_pair's_order": {"agree": 9, "disagree": 0, "too_close_to_tell": 1}, "mean_difference": 0.366, "mean_absolute_difference_as_percent_of_the_mean_size": 13.5, "mean_absolute_difference_in_changes_between_members_as_percent_of_their_mean_size": 7.7}, "r²SCAN-D4 against ωB97M-V": {"on_each_member's_sign": {"agree": 5, "disagree": 0}, "on_each_pair's_order": {"agree": 9, "disagree": 0, "too_close_to_tell": 1}, "mean_difference": 0.55, "mean_absolute_difference_as_percent_of_the_mean_size": 20.2, "mean_absolute_difference_in_changes_between_members_as_percent_of_their_mean_size": 8.8}, "B2GP-PLYP-D3(BJ) against ωB97M-V": {"on_each_member's_sign": {"agree": 5, "disagree": 0}, "on_each_pair's_order": {"agree": 10, "disagree": 0}, "mean_difference": 0.234, "mean_absolute_difference_as_percent_of_the_mean_size": 8.6, "mean_absolute_difference_in_changes_between_members_as_percent_of_their_mean_size": 7.6}, "CCSD(T) against ωB97M-V": {"on_each_member's_sign": {"agree": 5, "disagree": 0}, "on_each_pair's_order": {"agree": 10, "disagree": 0}, "mean_difference": 0.016, "mean_absolute_difference_as_percent_of_the_mean_size": 2.4, "mean_absolute_difference_in_changes_between_members_as_percent_of_their_mean_size": 7.3}}}, {"quantity": "the threshold at 0 K of dissociative ionisation, in eV", "methods_and_checks": ["A threshold is the least energy that an electron has to bring for the parts at rest, with no barrier or resonance calculated, and a negative one means that the step gives out energy. Single points in PySCF, in a triple-zeta basis with diffuse functions (quadruple zeta for CCSD(T)), on ωB97X-D3(BJ) structures, with a shared spin–orbit shift and, unless the value is vertical, zero-point energy. A member may never have been made. Each ion has the lowest form that any start reached. Other isomers weren't searched for, and may lie lower. The check that follows covers only the members that are marked as within it. On 16 measured thresholds of dissociative ionisation (of halomethanes, three hydrides and three carbonyls), ωB97M-V is off by a mean of 0.25 eV (2.1%), which passes the limit of 3% that was set beforehand, as do its trends."], "members": [{"member": "e⁻ + TaHF → TaF⁺ + H + 2 e⁻ (X = H)", "note": "The doublet of TaHF lies too close to its quartet to be sure of its spin.", "ωB97M-V": 10.43, "PBE0-D3(BJ)": 10.37, "r²SCAN-D4": 10.44, "B2GP-PLYP-D3(BJ)": 10.32, "CCSD(T)": 10.36}, {"member": "e⁻ + TaF2 → TaF⁺ + F + 2 e⁻ (X = F)", "note": "The methods disagree on the spin of TaF2: the doublet is lower in ωB97M-V, by up to 0.05 eV. The relaxed TaF2 is taken as the quartet in every method.", "ωB97M-V": 14.12, "PBE0-D3(BJ)": 14.1, "r²SCAN-D4": 14.29, "B2GP-PLYP-D3(BJ)": 14.18, "CCSD(T)": 14.17}, {"member": "e⁻ + TaFCl → TaF⁺ + Cl + 2 e⁻ (X = Cl)", "note": "The doublet of TaFCl lies too close to its quartet to be sure of its spin.", "ωB97M-V": 12.56, "PBE0-D3(BJ)": 12.62, "r²SCAN-D4": 12.73, "B2GP-PLYP-D3(BJ)": 12.62, "CCSD(T)": 12.57}, {"member": "e⁻ + TaF(NH2) → TaF⁺ + NH2 + 2 e⁻ (X = NH2, amido)", "note": "The methods disagree on the spin of TaF(NH2): the quartet is lower in PBE0-D3(BJ), by up to 0.08 eV. The relaxed TaF(NH2) is taken as the doublet in every method. In the reference determinant of B2GP-PLYP-D3(BJ), TaF(NH2) is a mixture of spins (⟨S²⟩ is 1.31, against 0.75 for a pure doublet), which makes B2GP-PLYP-D3(BJ) less sure.", "ωB97M-V": 12.24, "PBE0-D3(BJ)": 11.99, "r²SCAN-D4": 12.07, "B2GP-PLYP-D3(BJ)": 12.14, "CCSD(T)": 12.13}, {"member": "e⁻ + TaF(OH) → TaF⁺ + OH + 2 e⁻ (X = OH, hydroxo)", "note": "The methods disagree on the spin of TaF(OH): the doublet is lower in ωB97M-V, by up to 0.16 eV. The relaxed TaF(OH) is taken as the quartet in every method.", "ωB97M-V": 13.04, "PBE0-D3(BJ)": 13.04, "r²SCAN-D4": 13.14, "B2GP-PLYP-D3(BJ)": 13.14, "CCSD(T)": 13.11}], "agreement": {"margin": 0.05, "all methods": {"on_each_member's_sign": {"agree": 5, "disagree": 0}, "on_each_pair's_order": {"agree": 10, "disagree": 0}}, "PBE0-D3(BJ) against ωB97M-V": {"on_each_member's_sign": {"agree": 5, "disagree": 0}, "on_each_pair's_order": {"agree": 10, "disagree": 0}, "mean_difference": -0.054, "mean_absolute_difference_as_percent_of_the_mean_size": 0.6, "mean_absolute_difference_in_changes_between_members_as_percent_of_their_mean_size": 8.3}, "r²SCAN-D4 against ωB97M-V": {"on_each_member's_sign": {"agree": 5, "disagree": 0}, "on_each_pair's_order": {"agree": 10, "disagree": 0}, "mean_difference": 0.056, "mean_absolute_difference_as_percent_of_the_mean_size": 1.0, "mean_absolute_difference_in_changes_between_members_as_percent_of_their_mean_size": 10.3}, "B2GP-PLYP-D3(BJ) against ωB97M-V": {"on_each_member's_sign": {"agree": 5, "disagree": 0}, "on_each_pair's_order": {"agree": 10, "disagree": 0}, "mean_difference": 0.002, "mean_absolute_difference_as_percent_of_the_mean_size": 0.7, "mean_absolute_difference_in_changes_between_members_as_percent_of_their_mean_size": 7.1}, "CCSD(T) against ωB97M-V": {"on_each_member's_sign": {"agree": 5, "disagree": 0}, "on_each_pair's_order": {"agree": 10, "disagree": 0}, "mean_difference": -0.01, "mean_absolute_difference_as_percent_of_the_mean_size": 0.5, "mean_absolute_difference_in_changes_between_members_as_percent_of_their_mean_size": 5.9}}}, {"quantity": "the threshold at 0 K of dissociative attachment, with the electron on what remains, in eV", "methods_and_checks": ["A threshold is the least energy that an electron has to bring for the parts at rest, with no barrier or resonance calculated, and a negative one means that the step gives out energy. Single points in PySCF, in a triple-zeta basis with diffuse functions (quadruple zeta for CCSD(T)), on ωB97X-D3(BJ) structures, with a shared spin–orbit shift and, unless the value is vertical, zero-point energy. A member may never have been made. Each ion has the lowest form that any start reached. Other isomers weren't searched for, and may lie lower. Thresholds of attachment aren't checked against measurements."], "members": [{"member": "e⁻ + TaHF → TaF⁻ + H (X = H)", "note": "The doublet of TaHF lies too close to its quartet to be sure of its spin.", "ωB97M-V": 2.13, "PBE0-D3(BJ)": 2.22, "r²SCAN-D4": 2.32, "B2GP-PLYP-D3(BJ)": 2.2, "CCSD(T)": 2.08}, {"member": "e⁻ + TaF2 → TaF⁻ + F (X = F)", "note": "The methods disagree on the spin of TaF2: the doublet is lower in ωB97M-V, by up to 0.05 eV. The relaxed TaF2 is taken as the quartet in every method.", "ωB97M-V": 5.83, "PBE0-D3(BJ)": 5.95, "r²SCAN-D4": 6.18, "B2GP-PLYP-D3(BJ)": 6.06, "CCSD(T)": 5.88}, {"member": "e⁻ + TaFCl → TaF⁻ + Cl (X = Cl)", "note": "The doublet of TaFCl lies too close to its quartet to be sure of its spin.", "ωB97M-V": 4.27, "PBE0-D3(BJ)": 4.47, "r²SCAN-D4": 4.61, "B2GP-PLYP-D3(BJ)": 4.5, "CCSD(T)": 4.28}, {"member": "e⁻ + TaF(NH2) → TaF⁻ + NH2 (X = NH2, amido)", "note": "The methods disagree on the spin of TaF(NH2): the quartet is lower in PBE0-D3(BJ), by up to 0.08 eV. The relaxed TaF(NH2) is taken as the doublet in every method. In the reference determinant of B2GP-PLYP-D3(BJ), TaF(NH2) is a mixture of spins (⟨S²⟩ is 1.31, against 0.75 for a pure doublet), which makes B2GP-PLYP-D3(BJ) less sure.", "ωB97M-V": 3.94, "PBE0-D3(BJ)": 3.85, "r²SCAN-D4": 3.95, "B2GP-PLYP-D3(BJ)": 4.02, "CCSD(T)": 3.85}, {"member": "e⁻ + TaF(OH) → TaF⁻ + OH (X = OH, hydroxo)", "note": "The methods disagree on the spin of TaF(OH): the doublet is lower in ωB97M-V, by up to 0.16 eV. The relaxed TaF(OH) is taken as the quartet in every method.", "ωB97M-V": 4.75, "PBE0-D3(BJ)": 4.9, "r²SCAN-D4": 5.02, "B2GP-PLYP-D3(BJ)": 5.02, "CCSD(T)": 4.82}], "agreement": {"margin": 0.05, "all methods": {"on_each_member's_sign": {"agree": 5, "disagree": 0}, "on_each_pair's_order": {"agree": 10, "disagree": 0}}, "PBE0-D3(BJ) against ωB97M-V": {"on_each_member's_sign": {"agree": 5, "disagree": 0}, "on_each_pair's_order": {"agree": 10, "disagree": 0}, "mean_difference": 0.094, "mean_absolute_difference_as_percent_of_the_mean_size": 3.1, "mean_absolute_difference_in_changes_between_members_as_percent_of_their_mean_size": 7.8}, "r²SCAN-D4 against ωB97M-V": {"on_each_member's_sign": {"agree": 5, "disagree": 0}, "on_each_pair's_order": {"agree": 10, "disagree": 0}, "mean_difference": 0.232, "mean_absolute_difference_as_percent_of_the_mean_size": 5.5, "mean_absolute_difference_in_changes_between_members_as_percent_of_their_mean_size": 10.1}, "B2GP-PLYP-D3(BJ) against ωB97M-V": {"on_each_member's_sign": {"agree": 5, "disagree": 0}, "on_each_pair's_order": {"agree": 10, "disagree": 0}, "mean_difference": 0.176, "mean_absolute_difference_as_percent_of_the_mean_size": 4.2, "mean_absolute_difference_in_changes_between_members_as_percent_of_their_mean_size": 6.7}, "CCSD(T) against ωB97M-V": {"on_each_member's_sign": {"agree": 5, "disagree": 0}, "on_each_pair's_order": {"agree": 10, "disagree": 0}, "mean_difference": -0.002, "mean_absolute_difference_as_percent_of_the_mean_size": 1.3, "mean_absolute_difference_in_changes_between_members_as_percent_of_their_mean_size": 5.1}}}]}